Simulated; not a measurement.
{"material": "amorphous Pd₄₀Cu₃₀P₂₀Ni₁₀", "nominal_atomic_percent": {"Cu": 30.0, "Ni": 10.0, "P": 20.0, "Pd": 40.0}, "how_its_cells_were_made": "The learned potential PET-MAD-S 1.6 cooled 6 melts of about 100 atoms (starting temperature 1500 to 1600 K) at 16 to 18 K/ps, with its pressure corrected to DFT's, to 45% of their starting temperature, and then to 300 K in a few ps. VASP, in r²SCAN at one k-point, without spin, then relaxed each glass's atoms and volume at 0 K. So fast a quench leaves more disorder than a real glass has, and the composition may really crystallise or unmix.", "cell": "Number 4 of 6. One cell's values scatter about the glass's.", "atoms_in_the_cell": {"Cu": 30, "Ni": 10, "P": 20, "Pd": 40}, "structure": {"method": "A learned potential's quench, relaxed in r²SCAN by VASP.", "cubic_cell_side_angstrom": 11.038, "positions_angstrom": {"Cu": [[2.93, 10.42, 1.56], [2.15, 9.43, 8.43], [5.23, 10.11, 4.46], [8.03, 3.1, 10.94], [3.61, 4.17, 2.17], [7.53, 7.73, 0.95], [4.6, 7.82, 5.84], [6.66, 8.04, 4.53], [5.69, 9.41, 10.83], [10.29, 0.0, 8.75], [0.85, 1.32, 1.58], [0.76, 10.27, 3.05], [5.92, 7.02, 9.9], [8.01, 4.55, 2.14], [3.2, 6.21, 0.75], [10.22, 6.08, 9.0], [1.51, 6.76, 2.87], [8.26, 7.81, 9.44], [0.28, 8.23, 4.65], [7.34, 0.66, 0.02], [1.05, 6.37, 10.55], [6.73, 5.76, 5.76], [5.77, 1.96, 9.81], [5.23, 6.12, 7.75], [9.97, 10.39, 4.84], [10.91, 1.5, 3.91], [1.24, 2.2, 10.21], [1.83, 4.22, 0.46], [3.31, 6.62, 9.31], [2.3, 6.77, 5.33]], "Ni": [[9.34, 3.53, 4.01], [5.97, 3.65, 8.1], [8.99, 9.63, 0.05], [0.94, 8.4, 0.99], [10.97, 9.43, 6.97], [3.6, 3.24, 7.34], [3.6, 10.32, 6.45], [8.6, 6.34, 3.93], [3.88, 2.98, 4.72], [4.2, 5.2, 5.69]], "P": [[10.49, 2.31, 8.74], [2.99, 5.5, 7.4], [5.71, 9.95, 6.73], [9.96, 7.44, 0.28], [9.04, 9.27, 7.92], [6.57, 4.6, 9.96], [10.84, 10.35, 1.04], [3.04, 8.15, 1.9], [9.02, 5.01, 5.65], [6.64, 6.42, 2.94], [8.93, 8.4, 4.6], [4.6, 2.15, 2.81], [3.06, 1.38, 5.99], [1.95, 8.82, 6.26], [9.95, 3.24, 1.72], [2.45, 4.8, 4.21], [5.59, 3.51, 6.02], [3.41, 2.24, 9.3], [7.31, 9.93, 1.4], [8.67, 1.45, 4.65]], "Pd": [[8.2, 1.78, 2.35], [7.84, 10.93, 6.36], [5.86, 2.98, 1.16], [10.38, 4.18, 7.35], [1.72, 1.11, 7.94], [10.44, 5.7, 1.79], [5.73, 5.7, 1.0], [2.63, 1.14, 3.41], [7.85, 5.46, 8.09], [3.23, 8.65, 10.71], [8.4, 5.68, 10.86], [5.97, 4.31, 3.73], [4.2, 4.31, 10.14], [7.03, 8.06, 7.11], [4.69, 8.7, 8.42], [1.2, 6.97, 7.64], [9.58, 7.13, 6.52], [1.64, 4.4, 8.84], [7.71, 10.33, 3.61], [10.24, 1.44, 6.5], [1.32, 10.96, 5.45], [10.45, 3.94, 10.5], [8.21, 1.81, 8.72], [9.78, 8.58, 2.44], [0.08, 5.48, 4.68], [4.16, 6.44, 3.39], [3.29, 1.88, 0.69], [10.87, 8.59, 9.49], [5.34, 1.18, 7.26], [1.41, 3.06, 5.62], [5.43, 0.24, 1.91], [5.41, 8.54, 2.23], [6.2, 1.63, 4.52], [9.87, 1.2, 11.02], [7.91, 3.07, 6.27], [4.02, 0.06, 9.62], [1.38, 10.74, 10.49], [0.99, 3.59, 2.79], [2.89, 9.05, 4.01], [7.14, 10.28, 8.92]]}}, "density": {"method": "The volume that VASP's r²SCAN gave after the learned potential's quench.", "known_error": "Against 31 measured amorphous metals it was 3% high on average, and its root-mean-square error in a change was 9%.", "g_per_cm3": 9.1}, "resistivity": {"method": "Calculated by the Kubo–Greenwood formula, in r²SCAN without spin, by our plane-wave PAW DFT code, at 500 eV on a shifted 3×3×3 mesh. The formula's delta function is broadened to a half-width of 0.1 eV at 1/e of its height. The conductivity is averaged over the axes. The structure is VASP's relaxed one, with no thermal motion, so the temperature enters only by the Fermi function. Spin–orbit coupling, localisation beyond the cell, and a real sample's impurities, voids and surfaces are left out.", "known_error": "It narrowly missed our bar on 93 measured amorphous metals with under 40% of Mn, Fe and Co. It was about 10% low on average, and the root-mean-square error of the logarithm was 26% (32% among films), against 53% for one constant. By a split made afterwards, the 71 that are based on transition metals give 21% against 28%, with 83% of clearly different pairs in the right order, where our bar is 85%. All ten that measure over 300 µΩ cm came out at 0.4 to 0.7 of that. Only one of the 93 held nitrogen, and none was a boride or phosphide of an early transition metal.", "at_300_k_microohm_cm": 160.0, "at_other_broadenings_microohm_cm": {"0.05 eV": 165.0, "0.2 eV": 158.0, "0.4 eV": 152.0}, "notes_on_the_results": {"cautions": ["Among the checked alloys that were calculated at 100 to 200 µΩ cm, one constant did as well as this method (22%), so a small difference from another such alloy may not be real."]}}, "density_of_states": {"method": "Our sums over the same levels, in r²SCAN without spin, by our plane-wave PAW DFT code, each broadened by exp(−x²/s²) with s = 0.15 eV, and counting both spins.", "known_error": "It wasn't checked against measurements. A measured Sommerfeld coefficient is larger than the bare one, by the electrons' coupling to vibrations and spins.", "at_the_fermi_level_per_ev_and_atom": 0.39}, "run_times": ["r²SCAN ground state and Kubo–Greenwood sums in our DFT code (100 atoms): 246 s on 16 vCPUs (AMD EPYC)."]}